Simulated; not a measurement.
{"material": "amorphous Si₅₇C₄₃ at 2.589 g/cm³", "family": "covalent amorphous films", "design": {"base": "Si", "second": "C", "second_percent": 43, "third": null, "third_percent": 0, "fourth": null, "fourth_percent": 0, "packing": 102}, "nominal_atomic_percent": {"C": 43.0, "Si": 57.0}, "method": "One cell of this glass, which learned potentials quenched from the melt and DFT then relaxed. One cell's values scatter about the glass's. Springs hindered gas molecules from forming while it was hot, and where there is Si they also hinder any O from bonding to C or H. The density is an input. So fast a quench leaves far more dangling bonds than a real film has, and the composition may really crystallise or unmix. VASP then calculated the cells in r²SCAN+rVV10 at one k-point, without spin. A cell counts as relaxed if no force is over 0.15 eV/Å. A learned potential proposes how the ions follow a strain or a field, and directions in which it slides are pinned. That can leave one cell's modulus a fifth too high. The moduli are Voigt's averages, an upper bound. Neighbours are counted within 0.4 Å of the sum of their covalent radii but not across four-membered rings, and their means are over the atoms other than hydrogen. The mean bond length averages each kind of bond's median, and leaves out bonds to hydrogen. The formation energy is from the elements' crystals and molecules, whose runs had their own cutoff and k-meshes, with no correction. The electrons' responses are plain r²SCAN's. The spectrum is of independent electrons on a finer mesh, with the empty bands raised by HSE06's shift. The index is at 633 nm, from ε∞ in a finite field, with that spectrum's dispersion. A defect's absorption can pull a cell's index below √ε∞.", "check_against_measurements": {"summary": "Against measurements on deposited films, at their measured densities, this method's mean error, and its root-mean-square error in a change, were: Young's modulus 15% high and 31% (9 cases, and 4 with no value); index 31% high and 76% (10 cases, and 7 with no value); dielectric constant κ 4% low and 23% (13 cases, and 1 with no value). Over amorphous materials of all sorts, they were 1% high and 2% for 50 bond lengths, and 1% high and 13% for 53 coordination numbers. The index did no better than predicting no change. No formation energy or thermal conductivity was compared.", "properties": {"Young's modulus": {"bar": "missed, with an error in a change of 31%, against a bar of 22% and 143% for predicting no change", "least_change_taken_as_resolved": "37%"}, "dielectric constant κ": {"bar": "missed, with an error in a change of 23%, against a bar of 15% and 40% for predicting no change", "least_change_taken_as_resolved": "27%"}, "mean bond length": {"bar": "missed, with an error in a change of 2.7% among films, against a bar of 2% and 22% for predicting no change", "least_change_taken_as_resolved": "4%"}, "mean coordination number": {"bar": "missed, with an error in a change of 13% (15% among films), against a bar of 10% and 69% for predicting no change", "least_change_taken_as_resolved": "17%"}}, "failed": {"refractive index": "an error in a change of 76%, against a bar of 3.5% and 18% for predicting no change"}}, "atoms_in_the_cell": {"C": 43, "Si": 57}, "density_g_per_cm3": 2.589, "youngs_modulus_gpa": 213.316, "mean_coordination": 3.92, "mean_bond_length_angstrom": 1.975, "formation_energy_ev_per_atom": 0.224, "pressure_gpa": -5.951, "static_dielectric_constant": 22.623, "refractive_index": 3.62, "bulk_modulus_gpa": 110.603, "shear_modulus_gpa": 90.499, "electronic_dielectric_constant": 13.737, "hse06_gap_between_levels_at_gamma_ev": 0.665, "failures": [], "structure_from_the_learned_potential": {"cubic_cell_side_angstrom": 11.074, "positions_angstrom": {"C": [[7.648, 3.269, 6.056], [4.336, 6.172, 1.99], [0.848, 6.508, 6.063], [3.531, 0.861, 8.367], [8.421, 4.323, 9.236], [7.855, 10.493, 8.698], [0.554, 5.286, 9.0], [5.443, 3.532, 0.827], [5.322, 10.434, 3.761], [3.831, 1.981, 5.46], [5.496, 3.26, 8.097], [7.424, 7.503, 9.135], [3.519, 8.059, 5.615], [4.489, 7.138, 10.227], [1.388, 6.691, 3.458], [4.534, 0.719, 1.205], [1.67, 7.455, 0.504], [4.816, 4.866, 5.155], [1.038, 0.733, 6.392], [7.063, 5.001, 3.308], [9.919, 6.57, 10.869], [5.757, 6.437, 7.307], [9.399, 0.425, 6.253], [9.33, 7.485, 4.393], [2.409, 4.792, 10.983], [3.131, 5.101, 8.08], [6.08, 2.21, 3.602], [3.129, 9.92, 10.587], [8.882, 3.892, 1.216], [10.339, 3.386, 7.095], [9.126, 5.97, 6.947], [7.169, 5.972, 0.561], [1.706, 3.704, 4.805], [3.352, 8.9, 2.655], [3.351, 3.234, 2.669], [4.964, 9.272, 8.123], [6.14, 0.643, 6.389], [0.803, 9.377, 4.304], [2.128, 7.936, 8.466], [7.601, 8.847, 6.451], [10.543, 9.015, 6.989], [5.914, 7.591, 4.311], [9.959, 4.548, 4.185]], "Si": [[1.948, 4.012, 9.251], [6.994, 4.381, 1.459], [3.818, 5.441, 9.838], [7.667, 8.457, 4.62], [10.587, 1.688, 6.851], [2.795, 0.353, 0.499], [8.954, 9.963, 7.226], [4.947, 6.814, 5.716], [5.238, 0.928, 4.728], [1.517, 2.596, 3.109], [2.674, 7.198, 2.111], [8.013, 9.089, 9.948], [4.487, 8.845, 4.177], [10.009, 4.762, 8.235], [9.0, 5.906, 1.245], [4.72, 1.736, 7.182], [3.276, 8.926, 7.278], [4.912, 3.409, 10.013], [0.634, 9.129, 8.508], [7.87, 1.437, 3.445], [0.733, 5.221, 4.599], [5.538, 6.035, 3.43], [0.775, 5.971, 10.769], [2.093, 10.931, 7.676], [3.531, 3.657, 4.514], [0.436, 8.759, 1.183], [8.871, 3.078, 10.58], [5.849, 0.273, 10.924], [6.429, 10.104, 7.317], [4.629, 10.152, 2.022], [8.835, 5.872, 3.534], [5.551, 7.608, 8.786], [4.887, 2.281, 2.096], [1.976, 1.875, 5.272], [0.007, 10.343, 5.699], [10.196, 8.466, 10.417], [4.339, 10.54, 9.376], [2.829, 8.176, 10.27], [9.793, 3.148, 2.804], [9.238, 4.232, 5.907], [6.459, 3.787, 4.628], [10.219, 7.272, 6.163], [1.665, 6.249, 7.775], [7.352, 3.16, 8.017], [7.604, 7.064, 7.324], [7.175, 10.21, 3.14], [6.644, 9.278, 0.932], [1.769, 10.013, 2.647], [7.844, 1.358, 5.749], [1.784, 7.732, 4.963], [2.975, 1.992, 9.751], [4.791, 4.8, 7.278], [5.602, 7.034, 0.69], [7.674, 1.182, 9.513], [3.72, 4.474, 1.31], [10.885, 8.018, 3.321], [8.126, 6.03, 10.037]]}}, "structure_relaxed_by_dft": {"cubic_cell_side_angstrom": 11.074, "positions_angstrom": {"C": [[7.638, 3.293, 6.03], [4.32, 6.164, 1.985], [0.85, 6.531, 6.058], [3.545, 0.852, 8.406], [8.448, 4.31, 9.196], [7.844, 10.489, 8.702], [0.56, 5.288, 8.99], [5.412, 3.52, 0.816], [5.335, 10.442, 3.752], [3.812, 1.961, 5.487], [5.509, 3.254, 8.132], [7.433, 7.49, 9.131], [3.525, 8.066, 5.609], [4.49, 7.137, 10.221], [1.385, 6.713, 3.45], [4.518, 0.71, 1.195], [1.676, 7.459, 0.503], [4.808, 4.816, 5.233], [1.013, 0.747, 6.485], [7.053, 4.999, 3.29], [9.94, 6.555, 10.85], [5.752, 6.443, 7.295], [9.388, 0.43, 6.268], [9.34, 7.495, 4.378], [2.4, 4.797, 10.977], [3.134, 5.094, 8.074], [6.06, 2.219, 3.605], [3.104, 9.925, 10.569], [8.901, 3.856, 1.2], [10.384, 3.42, 7.029], [9.115, 5.978, 6.922], [7.172, 5.945, 0.535], [1.69, 3.692, 4.82], [3.359, 8.919, 2.646], [3.316, 3.205, 2.676], [4.97, 9.274, 8.144], [6.142, 0.65, 6.399], [0.81, 9.411, 4.305], [2.133, 7.926, 8.469], [7.595, 8.841, 6.453], [10.542, 9.011, 6.986], [5.933, 7.604, 4.294], [9.972, 4.546, 4.154]], "Si": [[1.937, 4.007, 9.225], [6.999, 4.347, 1.428], [3.797, 5.462, 9.827], [7.681, 8.479, 4.622], [10.54, 1.674, 7.051], [2.777, 0.326, 0.516], [8.95, 9.955, 7.224], [4.945, 6.782, 5.683], [5.227, 0.924, 4.74], [1.489, 2.612, 3.176], [2.676, 7.212, 2.108], [8.01, 9.08, 9.948], [4.493, 8.851, 4.178], [10.024, 4.766, 8.195], [8.992, 5.906, 1.217], [4.722, 1.734, 7.202], [3.291, 8.913, 7.288], [4.883, 3.418, 10.007], [0.619, 9.1, 8.519], [7.859, 1.431, 3.451], [0.739, 5.237, 4.602], [5.598, 6.109, 3.336], [0.801, 5.98, 10.749], [2.091, 10.922, 7.724], [3.522, 3.634, 4.536], [0.434, 8.753, 1.187], [8.85, 3.025, 10.539], [5.925, 0.285, 10.984], [6.427, 10.097, 7.317], [4.641, 10.153, 2.005], [8.835, 5.868, 3.512], [5.564, 7.602, 8.783], [4.866, 2.258, 2.093], [1.937, 1.862, 5.327], [11.054, 10.393, 5.711], [10.202, 8.462, 10.423], [4.384, 10.542, 9.422], [2.833, 8.185, 10.266], [9.791, 3.131, 2.802], [9.248, 4.243, 5.884], [6.425, 3.806, 4.63], [10.214, 7.277, 6.156], [1.667, 6.248, 7.767], [7.379, 3.167, 7.98], [7.601, 7.063, 7.316], [7.176, 10.218, 3.13], [6.647, 9.265, 0.937], [1.774, 10.042, 2.631], [7.837, 1.374, 5.77], [1.783, 7.762, 4.961], [2.928, 1.995, 9.775], [4.799, 4.784, 7.271], [5.608, 7.018, 0.674], [7.766, 1.221, 9.448], [3.701, 4.466, 1.324], [10.885, 8.03, 3.323], [8.137, 5.998, 10.005]]}}, "run_times": ["melt and quenches on learned NEPs in LAMMPS, and an anneal on PET-MAD-S 1.6, 6 runs (100 atoms): 5,295 to 6,108 s each on 4 vCPUs (AMD EPYC).", "r²SCAN+rVV10 relaxation in VASP, 6 runs (100 atoms): 341 to 854 s each on 16 vCPUs (AMD EPYC, Intel Xeon).", "r²SCAN response to a field in VASP, 4 runs (100 atoms): 1,014 to 1,729 s each on 16 vCPUs (AMD EPYC, Intel Xeon).", "r²SCAN+rVV10 force constants in VASP, 4 runs (100 atoms): 420 to 529 s each on 16 vCPUs (AMD EPYC, Intel Xeon).", "r²SCAN+rVV10 elastic constants in VASP, 6 runs (100 atoms): 495 to 955 s each on 16 vCPUs (AMD EPYC, Intel Xeon).", "HSE06 levels in VASP, 4 runs (100 atoms): 73 to 148 s each on 16 vCPUs (AMD EPYC, Intel Xeon).", "r²SCAN optical spectrum in VASP, 4 runs (100 atoms): 241 to 380 s each on 16 vCPUs (AMD EPYC, Intel Xeon)."]}